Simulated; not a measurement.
{"formula": "K3MgPu2O9", "space_group": "P-3m1", "property": "refractive index and optical absorption", "method": {"name": "r²SCAN by independent particles, moved to HSE06's gap, without excitons, local fields, phonons or spin–orbit coupling", "program": "dft", "known_error": "We have no test on magnets, and in our tests on 54 other crystals with direct gaps over 1.2 eV, it missed the refractive index measured below the gap by 3% on average."}, "notes": ["Spin–orbit coupling, which is left out, splits a partly filled f shell, and may change the gap and this spectrum markedly.", "The onsets share the error of HSE06's gap. We have no test on such magnets, and in our tests on four magnetic dioxides of actinides HSE06 missed the measured gap by 0.3 eV on average.", "Coordinates of k are in the reciprocal axes of the conventional cell.", "The remaining notes are on the crystal's structure and ground state.", "A partly filled 5f shell has several states in r²SCAN, and a calculation can end in one that is up to 0.1 eV per atom above the lowest, with another gap and another ranking of the magnetic orders.", "r²SCAN puts the filled 5f levels of plutonium too high and the empty ones too low, so the real gap may be much wider than r²SCAN's, as it was by 1.5 to 2 eV in our tests of three dioxides.", "With spin–orbit coupling a gap in r²SCAN is usually too narrow, so it needn't be nearer the real one than the gap without.", "r²SCAN can choose the wrong magnetic order, or give one to a crystal that really has none."], "caution": "Some of these results are doubtful; see the notes after them.", "structure": {"cell": {"a": 5.845, "c": 7.179}, "sites": [["K", "1a", 0, 0, 0], ["K", "2d", "1/3", "2/3", 0.3409], ["Mg", "1b", 0, 0, 0.5], ["Pu", "2d", "1/3", "2/3", 0.8235], ["O", "3e", 0.5, 0, 0], ["O", "6i", 0.1721, 0.8279, 0.6714]], "relaxed_in": "r²SCAN", "starting_structure": "a calculated one from the Alexandria database"}, "values": {"refractive_index_at_long_wavelengths": 2.2, "electronic_permittivity": 4.86, "refractive_index_at_589_nm": 2.37, "refractive_index_at_589_nm_by_polarisation": {"across c": 2.35, "along c": 2.4}, "birefringence_at_long_wavelengths": 0.051, "birefringence_at_589_nm": 0.073, "abbe_number": null, "onset_of_direct_absorption_at_1_per_μm_eV": 2.48, "onset_above_band_gap_eV": 0.22, "onset_of_direct_absorption_at_10_per_μm_eV": 2.8, "direct_absorption_at_589_nm_per_μm": 0, "efficiency_of_an_ideal_solar_cell_0.5_μm_thick_by_direct_absorption_percent": 11.7}, "ground_state": {"method": "r²SCAN", "program": "dft", "energy_above_hull_meV_per_atom": 53, "magnetic_order": "ferrimagnetic", "kind_of_order_is_decided_in_this_method": false}, "notes_on_the_results": {"notes": ["Every transition is moved up by 1.72 eV, which makes the least direct gap 2.42 eV, as in HSE06. The band gap in HSE06 is 2.26 eV, and without phonons nothing is absorbed between the two.", "The transition across r²SCAN's least direct gap, at a point near k = (0, 0.32, 0.22), is forbidden or nearly so: its Kane energy 2|p|²/m is under 0.01 eV. No transition at that point up to 3.0 eV higher has a mean Kane energy of 1 eV.", "The polarisations' onsets lie close together: their spread, from where one reaches 1 per μm to where all do, is 0.05 eV.", "Up to 9 eV, the mean ε₂, smoothed by 0.1 eV, has peaks of 1.3 at 2.9 eV, 5.1 at 4.1 eV, 5.7 at 6.4 eV and 4.5 at 8.0 eV.", "The mean index rises by 0.2451 from 656 to 486 nm, for an Abbe number of 5.6, which doesn't count, since the crystal absorbs at or near those wavelengths.", "Sunlight (AM1.5G) offers 9.6 mA/cm² above the band gap of 2.26 eV, of which a film 500 nm thick on a mirror, with no reflection at its front, absorbs 6.5 by direct transitions. With only the radiative loss of a perfect absorber with that gap, a film's efficiency would be 11.7%. That is as uncertain as the absorption near the edge.", "The shift exceeds the gap that it corrects, so the strength of the absorption near the edge is uncertain. Where that absorption is strong, the index is uncertain too, even at long wavelengths. In a magnet one shift for all transitions is crude, and those within an ion's own shell, which colour many such crystals, are missing. Its magnetic order, with its orbitals, has less symmetry than the given structure, and so adds to any difference between polarisations. Domains, or warmth, would average that part out. With Pu, spin–orbit coupling could lower the edge by anything from almost nothing to about 1.2 eV, and no value from this spectrum is corrected for that. If p, d or f levels of Pu form a band edge, spin–orbit coupling mixes them, which can brighten a weak or forbidden transition, though not one that parity forbids. r²SCAN misplaces the f levels of Pu, so the transitions from or to them are unreliable.", "The order of its spins splits polarisations that the given structure makes alike, so the spread of the onsets is unsure, and the birefringence may owe something to that order.", "The remaining notes are on the crystal's structure and ground state.", "The ground state's moments on plutonium are the spins alone, without the orbital moments that spin–orbit coupling brings. The real moments on plutonium, and their order, may be quite different, or they may vanish.", "The magnetic order is undecided, since the lowest states are too close to rank with confidence.", "A distortion to a lower symmetry strains the crystal by up to 0.3% and shifts atoms by up to 0.06 Å, which is averaged out in the structure that is given."]}, "run_times": {"this_property": ["HSE06 single point with band energies (15 atoms, 36 k-points, bands at 5 k-points, spin-polarised): 2.9 min on 16 vCPUs (AMD EPYC).", "PBEsol+U single point, 2 runs (15 atoms, 18 k-points, spin-polarised): 22 to 25 s each on 4 vCPUs (Intel Xeon).", "PBEsol+U search for the lowest filling of the orbitals (15 atoms, 18 k-points, spin-polarised, light settings): 74 s on 4 vCPUs (Intel Xeon).", "HSE06 single point (15 atoms, 36 k-points, spin-polarised): 4.3 min on 16 vCPUs (Intel Xeon).", "r²SCAN single point with independent-particle optics, 2 runs (15 atoms, 180 k-points, spin-polarised): 33 s (1 k-point for the optics, 44 empty bands) and 11 min (70 empty bands, k·p interpolation between the k-points) on 16 vCPUs.", "Together these used 5.1 vCPU-hours."]}}